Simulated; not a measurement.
{"material": "amorphous SiO₂/largely crystalline HfO₂ with an oxide layer of 75% Al and 25% Ce", "family": "dipole layers between amorphous silica and largely crystalline hafnia", "design": {"dopant": "Al", "codopant": "Ce", "share": 25}, "added_cations_1e14_per_cm2": {"Al": 5.44, "Ce": 1.81}, "method": "Learned potentials made this structure. NEP89 quenched the two films, and PET-MAD relaxed them, and then, with every mass set to 25 u, melted the middle of the stack at 5000 K, held it at 3200 K for 4.5 ps, cooled it to 1400 K in 9 ps and then to 100 K, and relaxed it. r²SCAN at 500 eV (PAW, Γ point, dipole correction) then relaxed it for up to 12 steps, towards 0.12 eV/Å. Atoms tagged 0 stayed where the potentials put them, and those tagged 2 moved as one body. The undoped stacks' and crystalline oxides' values were calculated beforehand in the DFT code, with the same PAW files. A threshold shift is the vacuum step of a blank, which is the same stack with a layer of HfO₂, less this stack's.", "check_against_measurements": "This method missed its check: for six elements, differences between mean shifts were 0.32 V off, where 0.25 was allowed and predicting no change gives 0.44. That supports a large change's direction, and not its size. The other quantities are unchecked. Measured with Al alone, in other stacks: +40 mV for each 10¹⁴/cm² (Suarez-Segovia et al., IEEE Electron Device Letters), and +0.12 V for 0.56 nm of its oxide (Zheng et al., IEEE Transactions on Electron Devices, 2022). No measured shift was compared for Ce.", "limits": "There is no silicon channel, gate metal or fixed charge, and the layer was put at the interface by hand. The potentials have no explicit long-range electrostatics. PET-MAD's energies favour large dipoles more than r²SCAN's do, so it probably exaggerates differences between layers. The slab's free faces can set its gap. The melt's height is fixed by an assumed volume for each oxide, which the added thickness mostly repeats.", "note": "This is one small glass. Its step scatters from glass to glass by 0.6 to 1.2 V, depending on the layer, so only the mean of many is a prediction. A state's shares are as the DFT code divides it among the atoms, and another division would give other shares.", "zero_of_the_shifts": "The blank only adds HfO₂ to HfO₂, which should shift nothing, yet its vacuum step lies 0.26 ± 0.05 V from that of the stack with no layer, for an unknown cause. So the zero of these shifts is unsure by about that much, and those from the blank were mostly more negative than the measured ones. This layer's mean shift is negative from the blank and positive from the stack with no layer, so the calculation doesn't show which way it moves a threshold.", "threshold_shift_of_all_cells_V": {"mean": -0.021, "standard_error": 0.073, "cells": 122, "mean_from_the_stack_with_no_layer": 0.248}, "r2SCAN": {"vacuum_step_hafnia_less_silica_eV": -1.535, "slab_gap_eV": 0.984, "highest_filled_state_shares": {"O": 0.94, "Si": 0.0, "Hf": 0.0, "Al": 0.03, "Ce": 0.02}, "lowest_empty_state_shares": {"O": 0.04, "Si": 0.0, "Hf": 0.0, "Al": 0.0, "Ce": 0.96}, "threshold_shift_V": -0.05, "largest_force_left_eV_per_angstrom": 0.095, "dopants": {"Al": {"effective_coordination_number": 4.05, "oxygen_bond_angstrom": 1.774, "share_of_its_oxygens_on_Si": 0.3, "share_of_its_oxygens_on_Hf": 0.6}, "Ce": {"effective_coordination_number": 5.26, "oxygen_bond_angstrom": 2.312, "share_of_its_oxygens_on_Si": 0.71, "share_of_its_oxygens_on_Hf": 0.29}}, "Si_O_Si_bridges": 40, "oxygens_on_one_Si": 16, "O_O_bonds": 0}, "structure_from_the_learned_potentials": {"cell_angstrom": [10.5, 10.5, 29.0], "elements": "O O Si O O O O Si O O O Si O O O Si O Si Si O O O O O O O Si O Si Si O O O Si O O Si O Si O Si O O O O Si O O Si O Si O O O O Si O O Si O O Si Si O O Si Si O Si Si O O O Hf O Hf O Hf Hf Hf Hf Hf O O O O O Hf O O O O O O O Hf O Hf O Hf O Hf O O Hf O Hf O Hf O O O Hf O O O O Hf O O O O O Hf O Hf Hf O O O Hf O Hf O O O O Hf O Hf O O O O Al O Ce O O O O Ce O Al O Al O O Al O Al Al O O O", "tags": "011101100111100111110100110110010101000001100110000011000111101100001101111222121222221211121211222122211122121111222122121211211211111122222121111111111111111111111", "positions_angstrom": [[8.967, 6.445, 8.398], [10.272, 0.21, 13.309], [2.211, 3.164, 11.687], [5.195, 6.512, 10.057], [9.405, 0.626, 8.284], [10.011, 4.607, 13.117], [9.339, 4.715, 10.516], [9.169, 3.607, 6.529], [5.308, 5.463, 5.571], [2.052, 9.758, 17.831], [8.655, 7.439, 14.159], [7.158, 7.802, 13.772], [5.661, 8.842, 10.696], [7.286, 8.563, 8.162], [1.901, 3.538, 7.811], [0.039, 1.277, 12.109], [8.061, 0.251, 10.784], [2.003, 4.362, 9.161], [9.333, 10.482, 9.808], [3.123, 9.542, 10.093], [4.008, 9.13, 7.651], [3.571, 4.752, 9.356], [6.119, 5.39, 8.003], [0.86, 5.498, 9.072], [4.781, 0.345, 11.758], [8.548, 0.464, 15.067], [3.455, 10.267, 8.646], [7.085, 9.326, 13.221], [4.231, 9.306, 11.31], [6.698, 5.622, 6.451], [3.082, 10.198, 5.489], [0.12, 0.538, 10.673], [2.336, 0.606, 7.823], [7.367, 8.51, 18.765], [7.866, 4.524, 6.104], [1.391, 2.046, 12.517], [9.377, 0.523, 6.657], [7.292, 7.122, 6.096], [1.704, 3.716, 6.209], [3.676, 7.601, 5.355], [1.979, 0.696, 6.228], [3.773, 8.246, 12.432], [7.496, 4.237, 12.204], [3.804, 6.419, 7.535], [4.608, 0.813, 9.169], [5.968, 3.737, 12.007], [5.997, 2.605, 10.756], [8.884, 2.026, 6.205], [8.414, 7.812, 9.073], [9.402, 3.874, 8.114], [4.685, 5.792, 8.726], [0.396, 0.261, 6.08], [1.419, 3.393, 10.303], [2.278, 4.564, 12.458], [2.661, 4.949, 5.646], [9.754, 5.168, 9.019], [0.123, 4.007, 5.847], [9.277, 2.362, 12.08], [10.126, 0.161, 14.951], [4.896, 4.905, 12.161], [7.747, 7.27, 10.428], [7.172, 8.71, 6.528], [9.09, 4.033, 11.964], [3.56, 2.489, 11.167], [8.358, 9.813, 6.159], [4.127, 9.036, 6.034], [3.829, 6.07, 5.952], [2.122, 2.226, 5.652], [6.245, 7.372, 10.937], [4.732, 1.558, 10.625], [5.762, 9.239, 5.862], [9.55, 8.881, 9.474], [5.332, 6.597, 17.618], [7.308, 2.924, 18.475], [3.778, 4.416, 19.925], [3.868, 9.427, 22.11], [0.366, 5.546, 23.59], [2.115, 1.59, 23.213], [3.88, 8.136, 18.052], [7.363, 4.183, 22.12], [5.577, 5.648, 19.406], [2.116, 6.843, 23.218], [9.106, 5.593, 21.638], [7.368, 7.991, 23.645], [9.104, 0.342, 21.627], [0.366, 7.988, 23.64], [9.041, 4.02, 18.122], [0.365, 4.18, 22.115], [7.367, 9.559, 20.048], [10.105, 7.056, 18.975], [4.004, 1.641, 19.328], [5.618, 8.312, 21.829], [5.908, 9.069, 18.187], [2.114, 5.592, 21.634], [0.436, 4.65, 20.012], [0.374, 8.447, 17.75], [7.363, 2.738, 23.642], [7.365, 9.429, 22.11], [9.112, 3.066, 21.826], [9.14, 5.542, 19.543], [9.115, 8.313, 21.826], [0.364, 9.428, 22.111], [7.36, 0.296, 23.584], [8.785, 1.4, 17.629], [5.582, 3.02, 15.205], [3.304, 7.424, 16.253], [9.111, 1.592, 23.212], [5.614, 3.066, 21.828], [2.071, 0.527, 19.349], [5.617, 5.595, 21.636], [1.983, 2.117, 17.953], [2.382, 5.264, 14.847], [0.131, 2.465, 17.282], [0.916, 6.971, 13.581], [3.867, 0.293, 23.583], [2.117, 3.063, 21.823], [0.366, 2.736, 23.635], [9.136, 0.373, 19.492], [5.613, 0.343, 21.624], [3.866, 7.987, 23.64], [7.309, 4.442, 19.997], [2.116, 8.313, 21.826], [7.365, 6.973, 19.299], [5.617, 6.842, 23.223], [6.239, 1.251, 17.664], [3.64, 3.227, 18.025], [5.613, 1.589, 23.213], [5.384, 5.06, 15.048], [5.614, 3.988, 18.131], [0.357, 0.295, 23.583], [5.579, 0.37, 19.434], [0.461, 1.204, 15.82], [2.167, 5.753, 19.567], [8.73, 9.134, 18.061], [0.327, 9.642, 19.865], [3.86, 9.674, 19.844], [7.362, 5.546, 23.6], [9.114, 6.843, 23.222], [3.862, 2.735, 23.642], [3.866, 4.179, 22.117], [2.112, 0.34, 21.63], [7.817, 5.871, 16.462], [3.865, 5.545, 23.592], [4.013, 6.919, 19.707], [6.178, 6.265, 16.101], [1.976, 7.4, 18.486], [7.202, 0.764, 12.838], [7.473, 3.093, 16.181], [2.409, 4.909, 17.698], [0.156, 1.619, 19.368], [6.23, 1.086, 14.978], [4.029, 6.322, 13.601], [3.971, 2.751, 16.174], [8.732, 4.456, 16.326], [0.458, 6.906, 16.334], [2.095, 6.128, 16.348], [7.376, 1.585, 19.923], [10.327, 3.925, 15.957], [1.07, 5.246, 13.574], [6.059, 7.583, 14.943], [10.31, 7.585, 14.735], [7.465, 1.126, 16.278], [5.698, 2.698, 13.227], [10.467, 9.185, 15.552], [6.383, 6.987, 12.524]]}, "structure_after_r2SCAN": {"cell_angstrom": [10.5, 10.5, 29.0], "elements": "O O Si O O O O Si O O O Si O O O Si O Si Si O O O O O O O Si O Si Si O O O Si O O Si O Si O Si O O O O Si O O Si O Si O O O O Si O O Si O O Si Si O O Si Si O Si Si O O O Hf O Hf O Hf Hf Hf Hf Hf O O O O O Hf O O O O O O O Hf O Hf O Hf O Hf O O Hf O Hf O Hf O O O Hf O O O O Hf O O O O O Hf O Hf Hf O O O Hf O Hf O O O O Hf O Hf O O O O Al O Ce O O O O Ce O Al O Al O O Al O Al Al O O O", "tags": "011101100111100111110100110110010101000001100110000011000111101100001101111222121222221211121211222122211122121111222122121211211211111122222121111111111111111111111", "positions_angstrom": [[8.967, 6.445, 8.398], [10.216, 0.177, 13.218], [2.143, 3.162, 11.623], [5.153, 6.537, 10.048], [9.405, 0.626, 8.284], [9.915, 4.566, 13.111], [9.336, 4.721, 10.51], [9.169, 3.607, 6.529], [5.308, 5.463, 5.571], [1.814, 9.57, 17.672], [8.511, 7.241, 14.091], [7.034, 7.689, 13.736], [5.629, 8.864, 10.701], [7.286, 8.563, 8.162], [1.901, 3.538, 7.811], [-0.025, 1.298, 12.072], [8.043, 0.203, 10.751], [2.0, 4.361, 9.15], [9.334, 10.468, 9.784], [3.094, 9.549, 10.086], [4.008, 9.13, 7.651], [3.569, 4.745, 9.354], [6.119, 5.39, 8.003], [0.86, 5.498, 9.072], [4.736, 0.348, 11.757], [8.424, 0.42, 14.906], [3.455, 10.267, 8.646], [7.014, 9.222, 13.229], [4.186, 9.311, 11.306], [6.698, 5.622, 6.451], [3.082, 10.198, 5.489], [0.1, 0.565, 10.641], [2.336, 0.606, 7.823], [7.143, 8.288, 18.583], [7.866, 4.524, 6.104], [1.295, 2.109, 12.511], [9.377, 0.523, 6.657], [7.292, 7.122, 6.096], [1.704, 3.716, 6.209], [3.676, 7.601, 5.355], [1.979, 0.696, 6.228], [3.731, 8.262, 12.429], [7.433, 4.277, 12.125], [3.804, 6.419, 7.535], [4.608, 0.813, 9.169], [5.929, 3.72, 11.971], [5.95, 2.6, 10.718], [8.884, 2.026, 6.205], [8.414, 7.812, 9.073], [9.402, 3.874, 8.114], [4.685, 5.792, 8.726], [0.396, 0.261, 6.08], [1.388, 3.32, 10.219], [2.198, 4.63, 12.268], [2.661, 4.949, 5.646], [9.754, 5.168, 9.019], [0.123, 4.007, 5.847], [9.188, 2.351, 12.029], [9.998, 0.059, 14.84], [4.817, 4.844, 12.138], [7.717, 7.293, 10.426], [7.172, 8.71, 6.528], [9.017, 4.021, 11.925], [3.509, 2.462, 11.193], [8.358, 9.813, 6.159], [4.127, 9.036, 6.034], [3.829, 6.07, 5.952], [2.122, 2.226, 5.652], [6.207, 7.388, 10.911], [4.687, 1.559, 10.618], [5.762, 9.239, 5.862], [9.561, 8.868, 9.472], [5.117, 6.398, 17.49], [7.084, 2.716, 18.333], [3.537, 4.189, 19.744], [3.629, 9.183, 21.925], [0.127, 5.302, 23.405], [1.876, 1.347, 23.028], [3.671, 7.929, 17.904], [7.124, 3.939, 21.935], [5.334, 5.421, 19.247], [1.877, 6.599, 23.033], [8.867, 5.35, 21.453], [7.129, 7.747, 23.46], [8.865, 0.099, 21.442], [0.127, 7.745, 23.456], [8.83, 3.784, 18.004], [0.126, 3.936, 21.93], [7.146, 9.327, 19.866], [9.899, 6.818, 18.778], [3.805, 1.415, 19.149], [5.38, 8.069, 21.644], [5.69, 8.862, 18.013], [1.876, 5.348, 21.45], [0.205, 4.423, 19.825], [0.163, 8.264, 17.594], [7.124, 2.494, 23.457], [7.126, 9.185, 21.925], [8.873, 2.823, 21.641], [8.908, 5.34, 19.371], [8.876, 8.069, 21.641], [0.126, 9.184, 21.926], [7.121, 0.052, 23.399], [8.576, 1.194, 17.492], [5.391, 2.851, 15.14], [3.146, 7.251, 16.069], [8.872, 1.348, 23.027], [5.375, 2.822, 21.644], [1.852, 0.317, 19.199], [5.378, 5.351, 21.451], [1.756, 1.946, 17.891], [2.215, 5.163, 14.688], [-0.083, 2.297, 17.206], [0.81, 6.971, 13.406], [3.628, 0.049, 23.398], [1.878, 2.82, 21.638], [0.127, 2.492, 23.45], [8.905, 0.145, 19.326], [5.374, 0.1, 21.44], [3.627, 7.744, 23.455], [7.066, 4.225, 19.822], [1.877, 8.07, 21.641], [7.132, 6.765, 19.154], [5.378, 6.598, 23.038], [6.029, 1.057, 17.49], [3.417, 3.011, 17.851], [5.374, 1.345, 23.028], [5.211, 4.894, 14.969], [5.392, 3.775, 17.934], [0.118, 0.052, 23.398], [5.36, 0.153, 19.254], [0.333, 1.038, 15.77], [1.926, 5.535, 19.38], [8.498, 8.909, 17.871], [0.089, 9.393, 19.673], [3.634, 9.444, 19.661], [7.123, 5.302, 23.415], [8.875, 6.6, 23.037], [3.623, 2.492, 23.457], [3.627, 3.936, 21.932], [1.874, 0.097, 21.445], [7.635, 5.673, 16.426], [3.626, 5.302, 23.407], [3.765, 6.693, 19.551], [6.015, 6.079, 16.013], [1.767, 7.173, 18.262], [7.132, 0.668, 12.772], [7.291, 2.915, 16.058], [2.214, 4.714, 17.511], [-0.075, 1.382, 19.265], [6.051, 0.916, 14.846], [3.908, 6.27, 13.535], [3.716, 2.534, 15.994], [8.546, 4.265, 16.214], [0.283, 6.746, 16.142], [1.911, 5.975, 16.208], [7.138, 1.356, 19.766], [10.137, 3.736, 15.875], [0.975, 5.255, 13.389], [5.926, 7.431, 14.894], [10.171, 7.471, 14.583], [7.288, 0.95, 16.134], [5.735, 2.656, 13.178], [10.258, 9.058, 15.41], [6.268, 6.926, 12.472]]}, "run_times": ["melt and quench of 2 cells with the learned potential PET-MAD, 64 runs (165 atoms): 2,062 to 5,563 s each on 4 vCPUs (AMD EPYC, Intel Xeon).", "r²SCAN relaxation, 128 runs (165 atoms): 349 to 7,947 s each on 16 vCPUs (AMD EPYC, Intel Xeon).", "HSE06 single point, 4 runs (165 atoms): 695 to 924 s each on 16 vCPUs (AMD EPYC)."]}